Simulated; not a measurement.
{"material": "amorphous Sb₄₃Se₅₇", "nominal_atomic_percent": {"Sb": 43.0, "Se": 57.0}, "how_its_cells_were_made": "A learned potential (a NEP) cooled 6 melts of about 100 atoms (starting temperature 1200 K) at 0.7 to 2.1 K/ps, under 0.3 GPa, and another, PET-MAD, annealed them. VASP, in r²SCAN+rVV10 without spin, then relaxed each glass's atoms and volume at 0 K. The melts were cooled under a load, which was chosen to bring six trial glasses near their measured densities. So fast a quench leaves more disorder than a real glass has, and the composition may really crystallise or unmix.", "cell": "Number 5 of 6. One cell's values scatter about the glass's.", "atoms_in_the_cell": {"Sb": 42, "Se": 56}, "structure": {"method": "A learned potential's quench, last relaxed in r²SCAN+rVV10 by our DFT code.", "cubic_cell_side_angstrom": 14.388, "positions_angstrom": {"Sb": [[3.1, 5.61, 8.73], [13.13, 9.73, 11.31], [6.12, 4.18, 5.7], [8.68, 12.05, 1.47], [1.97, 8.62, 6.62], [13.36, 3.92, 13.48], [12.08, 6.24, 0.29], [7.12, 14.36, 8.77], [3.05, 11.73, 11.57], [5.89, 0.32, 14.3], [3.18, 8.48, 0.33], [5.74, 6.45, 12.54], [0.89, 11.36, 8.35], [5.82, 3.38, 2.0], [4.83, 6.8, 5.36], [11.28, 0.84, 0.48], [14.27, 1.3, 8.33], [14.03, 13.18, 12.07], [1.1, 5.0, 2.46], [12.06, 5.54, 9.77], [9.36, 9.44, 11.13], [5.28, 10.87, 6.37], [6.39, 10.94, 14.07], [10.75, 13.4, 9.7], [8.7, 9.74, 4.01], [9.69, 6.58, 5.92], [3.61, 1.53, 8.85], [8.58, 8.85, 13.84], [5.49, 11.0, 10.26], [1.83, 13.13, 5.45], [3.84, 3.05, 12.46], [13.16, 7.02, 6.5], [14.26, 9.12, 1.79], [0.81, 14.02, 1.14], [10.81, 9.93, 0.86], [10.36, 2.36, 7.38], [8.1, 4.34, 10.3], [5.37, 0.07, 4.68], [9.16, 13.08, 5.77], [13.17, 0.79, 4.24], [6.91, 7.04, 2.13], [9.28, 2.18, 3.47]], "Se": [[1.34, 1.35, 6.07], [4.32, 3.0, 4.12], [5.23, 9.37, 1.7], [1.35, 4.63, 14.31], [3.42, 6.03, 11.31], [1.94, 7.64, 2.58], [10.92, 14.3, 2.92], [7.69, 1.33, 6.63], [9.89, 3.09, 1.15], [14.09, 12.77, 3.8], [8.81, 4.82, 7.69], [6.86, 0.41, 2.36], [5.0, 3.77, 8.46], [13.02, 5.72, 2.68], [14.13, 9.14, 5.37], [10.36, 4.25, 11.52], [11.03, 8.12, 7.47], [9.32, 13.69, 13.95], [2.13, 9.81, 10.0], [11.12, 3.23, 4.99], [1.16, 0.62, 13.04], [7.8, 4.77, 3.6], [1.57, 13.45, 9.77], [13.07, 12.79, 0.25], [8.25, 12.09, 8.0], [3.26, 13.7, 3.39], [10.35, 8.14, 2.82], [12.4, 0.56, 11.08], [13.99, 7.86, 13.94], [9.08, 0.97, 10.2], [3.21, 10.17, 4.88], [12.9, 3.48, 7.84], [14.37, 7.19, 8.74], [6.32, 3.88, 12.87], [11.1, 11.14, 12.26], [8.33, 6.32, 14.36], [7.38, 6.84, 10.52], [7.38, 12.11, 11.59], [11.44, 14.11, 7.13], [1.64, 10.59, 0.55], [4.37, 12.71, 0.07], [4.77, 0.98, 11.15], [1.55, 2.81, 9.71], [4.8, 7.48, 7.9], [4.34, 13.1, 7.21], [3.84, 1.91, 0.55], [2.29, 6.1, 5.66], [7.69, 8.21, 5.96], [4.56, 9.4, 12.15], [4.7, 5.77, 1.58], [10.56, 10.92, 5.29], [11.4, 7.72, 11.44], [6.56, 12.01, 4.38], [12.77, 10.97, 8.99], [14.08, 5.24, 11.36], [14.13, 1.89, 2.06]]}}, "density": {"method": "The volume that VASP's r²SCAN+rVV10 gave after the learned potential's quench.", "known_error": "It was about 4% under the measured density in 32 chalcogenide glasses and films.", "g_per_cm3": 5.32}, "thermal_conductivity": {"method": "Calculated by the harmonic theory of Allen and Feldman, in r²SCAN+rVV10 without spin, by our plane-wave PAW DFT code. That relaxed the cell's atoms again at its volume, to 0.003 eV/Å, and found its force constants by perturbation theory, at 300 eV and Γ. They were interpolated to 4×4×4 wavevectors, with the long-ranged forces of the Born charges. A mode's diffusivity sums its couplings to the others by the heat flux, and we gave that sum's delta function a Gaussian's standard deviation of 0.33 meV, which is four spacings of the lower half of the modes. The modes have Bose–Einstein statistics, and the structure is frozen at every temperature. Anharmonicity, the long free paths of sound waves, any electrons' heat and a film's interfaces are left out.", "known_error": "It usually reads low, and it failed its check on changes. For about 35 chalcogenide glasses and films at room temperature, it gave a median of about 0.75 of the measured value, and 0.6 to 1.15 for eight in ten. Most bulk selenides read about 0.7, as did Ge₂Sb₂Te₅, the best-measured film, while one laboratory's films and two Te-rich glasses mostly read high. It followed the changes among bulk Ge–Ga–Se glasses, but among like tellurides it did worse than assuming none. Other temperatures are unchecked, and many such glasses soften or crystallise below 600 K.", "at_300_k_w_per_m_k": 0.192, "along_x_y_and_z_at_300_k_w_per_m_k": [0.214, 0.185, 0.178], "by_temperature_w_per_m_k": {"100 K": 0.171, "150 K": 0.183, "200 K": 0.188, "250 K": 0.191, "300 K": 0.192, "400 K": 0.194, "500 K": 0.194, "600 K": 0.195}}, "dielectric_response": {"method": "Perturbation theory in r²SCAN+rVV10 by our DFT code, on one shifted k-point, with the ions' part from the harmonic modes at Γ. One soft mode can dominate that part in a cell.", "known_error": "These weren't checked against measurements, and defect levels in a quenched cell's gap can inflate them. In 99 chalcogenide cells the electronic constant was a median 6% above that of a method in VASP, and the static one 9%.", "electronic_dielectric_constant": 12.1, "static_dielectric_constant": 37.9, "mean_born_charges_e": {"Sb": 3.17, "Se": -2.38}}, "notes_on_the_results": {"remarks": ["1 of the 6 melts showed Bragg peaks at first, and ended amorphous only when cooled again, faster."]}, "run_times": ["r²SCAN+rVV10 relaxation, perturbation theory with a field and Allen–Feldman sums in our DFT code (98 atoms): 1,023 s on 16 vCPUs (AMD EPYC)."]}